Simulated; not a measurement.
{"material": "amorphous SiO₂/largely crystalline HfO₂ with an oxide layer of 50% Gd and 50% Ho", "family": "dipole layers between amorphous silica and largely crystalline hafnia", "design": {"dopant": "Ho", "codopant": "Gd", "share": 50}, "added_cations_1e14_per_cm2": {"Gd": 3.63, "Ho": 3.63}, "method": "Learned potentials made this structure. NEP89 quenched the two films, and PET-MAD relaxed them, and then, with every mass set to 25 u, melted the middle of the stack at 5000 K, held it at 3200 K for 4.5 ps, cooled it to 1400 K in 9 ps and then to 100 K, and relaxed it. r²SCAN in VASP at 420 eV (PAW, Γ point, dipole correction) then relaxed it for up to 12 steps, towards 0.12 eV/Å. Atoms tagged 0 stayed where the potentials put them, and those tagged 2 moved as one body. A threshold shift is the vacuum step of a blank, which is the same stack with a layer of HfO₂, less this stack's. The learned potential is poor for open 4f shells, so it melted Y in place of Gd, and only the DFT relaxation tells the two apart. There Gd is trivalent, with its 4f electrons held in the core, so their levels are left out of the gap. The learned potential is poor for open 4f shells, so it melted Y in place of Ho, and only the DFT relaxation tells the two apart. There Ho is trivalent, with its 4f electrons held in the core, so their levels are left out of the gap. Our DFT code has no PAW file of Eu, Gd or Yb with 4f in the core, so VASP calculated these cells. The undoped ones are our DFT code's.", "check_against_measurements": "This method missed its check: for six elements, differences between mean shifts were 0.32 V off, where 0.25 was allowed and predicting no change gives 0.44. That supports a large change's direction, and not its size. The other quantities are unchecked. Measured with Gd alone, in other stacks: about −0.35 V from a cap of unknown dose, though +0.11 V without the gate's silicon overlayer (Caraveo-Frescas et al., Applied Physics Letters, 2012). No measured shift was compared for Ho.", "limits": "There is no silicon channel, gate metal or fixed charge, and the layer was put at the interface by hand. The potentials have no explicit long-range electrostatics. PET-MAD's energies favour large dipoles more than r²SCAN's do, so it probably exaggerates differences between layers. The slab's free faces can set its gap. The melt's height is fixed by an assumed volume for each oxide, which the added thickness mostly repeats.", "note": "This is one small glass. Its step scatters from glass to glass by 0.6 to 1.2 V, depending on the layer, so only the mean of many is a prediction. A state's shares are of its weight inside VASP's PAW spheres, and another division would give other shares.", "caution": "Some of these results are doubtful; see the notes after them.", "zero_of_the_shifts": "The blank only adds HfO₂ to HfO₂, which should shift nothing, yet its vacuum step lies 0.26 ± 0.05 V from that of the stack with no layer, for an unknown cause. So the zero of these shifts is unsure by about that much, and those from the blank were mostly more negative than the measured ones.", "threshold_shift_of_all_cells_V": {"mean": -0.358, "standard_error": 0.07, "cells": 127, "mean_from_the_stack_with_no_layer": -0.099}, "r2SCAN": {"vacuum_step_hafnia_less_silica_eV": -1.413, "slab_gap_eV": 4.425, "highest_filled_state_shares": {"O": 0.97, "Si": 0.0, "Hf": 0.01, "Gd": 0.01, "Ho": 0.01}, "lowest_empty_state_shares": {"O": 0.14, "Si": 0.0, "Hf": 0.85, "Gd": 0.0, "Ho": 0.0}, "threshold_shift_V": -0.111, "largest_force_left_eV_per_angstrom": 0.176, "dopants": {"Gd": {"effective_coordination_number": 6.0, "oxygen_bond_angstrom": 2.304, "share_of_its_oxygens_on_Si": 0.48, "share_of_its_oxygens_on_Hf": 0.78}, "Ho": {"effective_coordination_number": 4.82, "oxygen_bond_angstrom": 2.21, "share_of_its_oxygens_on_Si": 0.56, "share_of_its_oxygens_on_Hf": 0.61}}, "Si_O_Si_bridges": 37, "oxygens_on_one_Si": 22, "O_O_bonds": 0}, "structure_from_the_learned_potentials": {"cell_angstrom": [10.5, 10.5, 29.0], "elements": "O Si Si O O O Si O O O O Si O Si Si O Si Si O O O Si Si O O O O O O O O O Si O O O Si Si O O O Si O O O O Si O Si O Si O O O O Si O O Si Si O O Si Si O O Si O Si O O O Hf O O Hf O O Hf O O O Hf Hf Hf O O Hf O O Hf O O Hf O O O Hf O O O O O O Hf Hf O O O O O O O O O O O Hf Hf O O O O O O Hf Hf O O Hf O O Hf Hf Hf O O O O Hf O Hf Hf Hf O Gd O O Ho O Ho O O Ho O O O Ho Gd O Gd O O Gd", "tags": "11011110011110101111101110110111100101000000001100000110011111001001000012212211222112212211122211111112211121121222122111212212221122222111122111111111111111111111", "positions_angstrom": [[1.339, 2.714, 9.836], [1.698, 8.103, 9.302], [0.545, 3.571, 8.706], [2.086, 4.59, 11.924], [10.457, 4.761, 9.674], [7.805, 2.487, 11.744], [4.054, 4.17, 15.671], [4.433, 6.752, 5.119], [5.133, 9.379, 5.615], [5.44, 9.389, 17.878], [4.844, 5.507, 9.373], [9.966, 6.163, 10.287], [9.727, 0.369, 10.527], [8.955, 9.348, 6.756], [5.706, 9.059, 14.037], [5.259, 4.156, 5.175], [10.197, 4.135, 16.438], [3.575, 7.614, 17.96], [3.797, 1.287, 16.265], [5.673, 1.51, 10.213], [9.57, 6.039, 11.813], [8.358, 6.497, 8.009], [3.449, 7.28, 14.949], [9.914, 7.64, 13.761], [2.008, 7.291, 14.232], [4.256, 7.725, 7.556], [8.589, 6.586, 9.575], [0.396, 7.463, 10.048], [6.817, 6.023, 7.933], [6.261, 5.53, 13.349], [9.026, 7.037, 18.125], [4.986, 0.037, 14.193], [6.383, 0.635, 9.062], [9.848, 2.943, 7.732], [9.446, 10.3, 7.97], [4.486, 7.955, 13.905], [4.066, 5.213, 5.553], [1.427, 3.171, 11.467], [5.896, 3.523, 7.585], [5.955, 1.586, 5.66], [10.474, 4.151, 5.442], [6.244, 3.152, 6.039], [1.408, 8.662, 7.793], [2.59, 8.597, 5.552], [10.284, 9.016, 5.83], [8.441, 7.936, 7.329], [6.409, 2.794, 10.957], [6.754, 8.786, 12.888], [6.064, 0.06, 6.273], [7.864, 3.404, 5.853], [1.165, 8.214, 6.259], [2.559, 4.74, 5.105], [1.379, 4.453, 7.608], [7.754, 1.528, 8.773], [2.194, 1.882, 12.088], [1.242, 4.994, 6.057], [0.971, 6.608, 6.088], [2.614, 6.745, 9.237], [8.956, 2.93, 12.798], [8.701, 0.265, 9.322], [7.303, 9.865, 9.607], [6.812, 4.017, 9.928], [9.262, 3.897, 6.517], [3.867, 6.323, 8.346], [3.908, 5.722, 15.092], [5.434, 0.229, 7.773], [4.122, 8.143, 5.958], [2.209, 9.272, 10.254], [6.134, 4.733, 8.647], [9.126, 5.378, 7.159], [7.634, 10.082, 6.116], [3.843, 5.244, 7.152], [7.207, 4.757, 14.992], [5.537, 7.627, 22.078], [5.535, 10.35, 21.884], [8.845, 5.388, 19.474], [9.036, 7.626, 22.076], [7.288, 5.14, 23.839], [0.403, 7.522, 18.234], [0.222, 2.56, 16.433], [9.039, 10.35, 21.885], [0.286, 2.699, 23.889], [9.036, 3.847, 23.466], [5.571, 5.43, 19.643], [9.094, 1.311, 15.847], [3.785, 5.141, 23.839], [9.034, 2.376, 22.076], [2.069, 5.234, 19.75], [3.785, 7.949, 23.891], [7.286, 2.699, 23.895], [8.966, 10.351, 19.704], [8.786, 3.436, 19.424], [0.33, 5.024, 15.316], [9.038, 9.096, 23.468], [0.287, 7.948, 23.891], [0.287, 10.391, 23.842], [7.623, 6.561, 15.438], [5.517, 0.241, 16.362], [0.303, 6.21, 20.125], [1.972, 1.029, 18.244], [7.12, 5.157, 18.235], [1.552, 10.22, 13.68], [9.087, 0.999, 18.048], [0.285, 5.141, 23.839], [2.037, 3.846, 23.466], [0.493, 8.892, 14.783], [2.192, 3.351, 19.403], [0.273, 0.999, 20.309], [7.286, 10.389, 23.842], [7.271, 6.346, 20.339], [3.201, 3.849, 16.972], [9.038, 5.1, 21.882], [3.079, 8.763, 18.994], [2.037, 10.349, 21.884], [5.537, 5.101, 21.883], [5.537, 2.376, 22.079], [7.283, 1.07, 20.214], [5.537, 3.847, 23.466], [7.286, 6.512, 22.366], [8.572, 3.757, 16.316], [7.118, 1.405, 16.166], [4.998, 6.823, 18.181], [2.037, 2.375, 22.077], [5.068, 3.623, 19.117], [3.786, 2.7, 23.892], [3.786, 1.26, 22.367], [3.612, 2.288, 18.208], [7.287, 7.948, 23.893], [2.035, 5.1, 21.883], [2.037, 9.096, 23.467], [5.642, 3.929, 15.979], [3.814, 0.822, 20.154], [0.285, 6.511, 22.365], [5.537, 9.097, 23.468], [0.285, 1.26, 22.366], [2.036, 7.627, 22.075], [3.786, 10.39, 23.843], [0.205, 9.119, 19.401], [6.363, 8.988, 15.545], [1.992, 10.29, 19.748], [2.307, 6.52, 18.143], [7.285, 1.261, 22.368], [3.786, 6.512, 22.365], [5.731, 10.372, 19.647], [9.528, 9.993, 15.489], [6.998, 7.671, 17.363], [5.493, 1.327, 18.214], [8.624, 4.326, 13.575], [3.173, 1.256, 14.103], [3.75, 6.129, 20.304], [4.321, 4.867, 12.66], [3.617, 3.421, 14.288], [10.411, 3.2, 12.08], [7.101, 2.904, 18.082], [0.034, 4.74, 17.946], [7.459, 9.136, 19.326], [9.161, 1.797, 13.912], [1.084, 0.049, 11.48], [0.231, 2.468, 18.697], [3.567, 8.036, 16.374], [0.568, 5.729, 13.389], [0.902, 8.385, 16.624], [5.247, 3.216, 11.964], [7.923, 7.039, 13.066]]}, "structure_after_r2SCAN": {"cell_angstrom": [10.5, 10.5, 29.0], "elements": "O Si Si O O O Si O O O O Si O Si Si O Si Si O O O Si Si O O O O O O O O O Si O O O Si Si O O O Si O O O O Si O Si O Si O O O O Si O O Si Si O O Si Si O O Si O Si O O O Hf O O Hf O O Hf O O O Hf Hf Hf O O Hf O O Hf O O Hf O O O Hf O O O O O O Hf Hf O O O O O O O O O O O Hf Hf O O O O O O Hf Hf O O Hf O O Hf Hf Hf O O O O Hf O Hf Hf Hf O Gd O O Ho O Ho O O Ho O O O Ho Gd O Gd O O Gd", "tags": "11011110011110101111101110110111100101000000001100000110011111001001000012212211222112212211122211111112211121121222122111212212221122222111122111111111111111111111", "positions_angstrom": [[1.248, 2.66, 9.858], [1.697, 8.093, 9.301], [0.545, 3.571, 8.706], [1.941, 4.342, 12.037], [10.486, 4.784, 9.67], [7.584, 2.449, 11.833], [3.839, 3.798, 15.756], [4.433, 6.752, 5.119], [5.133, 9.379, 5.615], [5.085, 9.018, 17.952], [4.852, 5.517, 9.358], [9.961, 6.165, 10.3], [9.684, 0.296, 10.566], [8.955, 9.348, 6.756], [5.404, 8.694, 14.101], [5.259, 4.156, 5.175], [9.976, 3.778, 16.533], [3.246, 7.219, 18.041], [3.498, 0.899, 16.338], [5.623, 1.456, 10.185], [9.487, 5.978, 11.796], [8.358, 6.497, 8.009], [3.16, 6.913, 15.048], [9.627, 7.296, 13.943], [1.728, 6.98, 14.333], [4.256, 7.725, 7.556], [8.604, 6.602, 9.564], [0.402, 7.482, 10.114], [6.817, 6.023, 7.933], [6.032, 5.166, 13.499], [8.728, 6.628, 18.221], [4.633, -0.35, 14.269], [6.377, 0.602, 9.062], [9.848, 2.943, 7.732], [9.446, 10.3, 7.97], [4.229, 7.533, 14.0], [4.066, 5.213, 5.553], [1.257, 2.96, 11.507], [5.896, 3.523, 7.585], [5.955, 1.586, 5.66], [10.474, 4.151, 5.442], [6.244, 3.152, 6.039], [1.408, 8.662, 7.793], [2.59, 8.597, 5.552], [10.284, 9.016, 5.83], [8.441, 7.936, 7.329], [6.27, 2.781, 10.922], [6.434, 8.442, 12.934], [6.064, 0.06, 6.273], [7.864, 3.404, 5.853], [1.165, 8.214, 6.259], [2.559, 4.74, 5.105], [1.379, 4.453, 7.608], [7.751, 1.508, 8.802], [1.922, 1.627, 12.166], [1.242, 4.994, 6.057], [0.971, 6.608, 6.088], [2.586, 6.723, 9.21], [8.781, 2.816, 12.854], [8.69, 0.233, 9.328], [7.292, 9.824, 9.582], [6.796, 3.987, 9.925], [9.262, 3.897, 6.517], [3.867, 6.323, 8.346], [3.593, 5.348, 15.209], [5.434, 0.229, 7.773], [4.122, 8.143, 5.958], [2.235, 9.25, 10.254], [6.134, 4.733, 8.647], [9.126, 5.378, 7.159], [7.634, 10.082, 6.116], [3.843, 5.244, 7.152], [7.012, 4.45, 15.087], [5.209, 7.18, 22.119], [5.208, 9.903, 21.926], [8.52, 4.992, 19.537], [8.708, 7.179, 22.118], [6.96, 4.693, 23.88], [0.088, 7.126, 18.3], [-0.027, 2.193, 16.497], [8.711, 9.903, 21.926], [-0.042, 2.252, 23.93], [8.709, 3.4, 23.507], [5.243, 5.016, 19.698], [8.803, 1.021, 15.882], [3.458, 4.694, 23.88], [8.707, 1.929, 22.118], [1.731, 4.826, 19.8], [3.458, 7.502, 23.932], [6.958, 2.252, 23.936], [8.648, 9.945, 19.743], [8.422, 3.049, 19.442], [0.158, 4.695, 15.47], [8.71, 8.649, 23.509], [-0.041, 7.502, 23.932], [-0.04, 9.944, 23.883], [7.377, 6.23, 15.547], [5.226, -0.129, 16.43], [-0.022, 5.806, 20.201], [1.678, 0.61, 18.314], [6.799, 4.796, 18.283], [1.33, 9.884, 13.721], [8.795, 0.571, 18.067], [-0.042, 4.694, 23.88], [1.709, 3.399, 23.507], [0.234, 8.567, 14.856], [1.919, 2.956, 19.455], [-0.055, 0.56, 20.369], [6.958, 9.942, 23.883], [6.932, 5.928, 20.394], [2.965, 3.426, 17.031], [8.71, 4.653, 21.923], [2.742, 8.355, 19.082], [1.71, 9.902, 21.926], [5.209, 4.654, 21.924], [5.209, 1.929, 22.12], [6.983, 0.644, 20.278], [5.209, 3.4, 23.507], [6.958, 6.065, 22.407], [8.343, 3.408, 16.381], [6.823, 1.05, 16.21], [4.654, 6.412, 18.264], [1.709, 1.928, 22.118], [4.793, 3.212, 19.156], [3.459, 2.253, 23.933], [3.458, 0.813, 22.408], [3.309, 1.871, 18.282], [6.959, 7.501, 23.934], [1.708, 4.653, 21.924], [1.709, 8.649, 23.508], [5.434, 3.625, 16.073], [3.5, 0.408, 20.208], [-0.042, 6.064, 22.406], [5.21, 8.65, 23.509], [-0.043, 0.814, 22.407], [1.708, 7.18, 22.116], [3.459, 9.943, 23.884], [-0.112, 8.713, 19.463], [6.068, 8.654, 15.61], [1.662, 9.875, 19.81], [1.976, 6.127, 18.205], [6.958, 0.814, 22.409], [3.458, 6.065, 22.406], [5.421, 9.993, 19.696], [9.281, 9.764, 15.382], [6.673, 7.268, 17.459], [5.207, 0.939, 18.265], [8.517, 4.25, 13.631], [2.884, 0.912, 14.219], [3.42, 5.682, 20.357], [4.059, 4.63, 12.817], [3.49, 3.046, 14.342], [10.227, 3.083, 12.115], [6.762, 2.567, 18.084], [-0.236, 4.353, 18.069], [7.141, 8.75, 19.366], [8.908, 1.702, 13.999], [0.962, -0.235, 11.542], [-0.094, 2.062, 18.773], [3.248, 7.679, 16.467], [0.305, 5.374, 13.476], [0.519, 8.06, 16.716], [5.0, 3.225, 11.771], [7.693, 6.709, 13.077]]}, "notes_on_the_results": {"known_limit": "Where our DFT code holds a lanthanide's 4f shell in the core, it uses pslibrary's PAW files with an added f projector. That projector was set by agreement with VASP, so a repeat in VASP isn't wholly independent. "}, "run_times": ["melt and quench of 2 cells with the learned potential PET-MAD, 64 runs (164 atoms): 2,110 to 5,670 s each on 4 vCPUs (AMD EPYC, Intel Xeon).", "r²SCAN relaxation in VASP, 128 runs (164 atoms): 1,532 to 10,243 s each on 16 vCPUs (AMD EPYC, Intel Xeon).", "HSE06 single point in VASP, 4 runs (164 atoms): 1,679 to 2,540 s each on 16 vCPUs (AMD EPYC, Intel Xeon)."]}